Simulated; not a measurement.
{"formula": "KSrRhO3", "space_group": "C2/m", "property": "electric field gradients and quadrupole couplings", "method": {"name": "r²SCAN", "program": "dft", "known_error": "In our tests on 74 crystals, none a known magnet or with a U, 83 quadrupole couplings lay typically 10% from the measured ones, but small ones can be far off, and in four salts with nearly degenerate d orbitals Fe's Mössbauer splittings were mostly 1.6 to 3 times too large."}, "notes": ["The gradients are for atoms at rest. Vzz is the tensor's principal value of largest size. A coupling is the size of eQVzz/h, for the isotope's tabulated quadrupole moment Q (Stone, IAEA, INDC(NDS)-0833, 2021). A site's number counts its element's sites in the structure's order.", "The gradients are those of the magnetic state, whose order, uneven filling of the orbitals or slight distortion can give a site a gradient or an asymmetry that the structure's symmetry forbids. Where it makes a site's atoms differ, the largest is given. An NQR line leaves out the hyperfine field of that order, which would split it.", "The remaining notes are on the crystal's structure and ground state.", "Without a U, r²SCAN can turn an insulating oxide or halide with moments into a metal.", "r²SCAN can give a metal moments that are too large, or that the real one lacks, and can choose the wrong order."], "caution": "Some of these results are doubtful; see the notes after them.", "structure": {"cell": {"a": 13.381, "b": 3.941, "c": 7.575, "beta": 105.94}, "sites": [["K", "4i", 0.1452, 0, 0.0675], ["Sr", "4i", 0.1518, 0, 0.5792], ["Rh", "4i", 0.496, 0, 0.7298], ["O", "4i", 0.0041, 0, 0.2781], ["O", "4i", 0.3451, 0, 0.6439], ["O", "4i", 0.3552, 0, 0.206]], "relaxed_in": "r²SCAN", "starting_structure": "a calculated one from the Alexandria database"}, "values": {"sites": {"K": {"Vzz_1e21_V_per_m2": -1.24, "asymmetry": 0.45, "Vzz_axis": "at 72° to its shortest bond (to O)", "isotope": "39K", "quadrupole_coupling_size_MHz": 1.81, "highest_NQR_line_MHz": 0.937}, "Sr": {"Vzz_1e21_V_per_m2": 2.04, "asymmetry": 0.3, "isotope": "87Sr", "quadrupole_coupling_size_MHz": 15.1, "highest_NQR_line_MHz": 2.49}, "Rh": {"Vzz_1e21_V_per_m2": -3.59, "asymmetry": 0.44}, "O1": {"Vzz_1e21_V_per_m2": 9.99, "asymmetry": 0.58, "isotope": "17O", "quadrupole_coupling_size_MHz": 6.19, "highest_NQR_line_MHz": 1.75}, "O2": {"Vzz_1e21_V_per_m2": -6.36, "asymmetry": 0.41, "isotope": "17O", "quadrupole_coupling_size_MHz": 3.93, "highest_NQR_line_MHz": 1.14}, "O3": {"Vzz_1e21_V_per_m2": -7.34, "asymmetry": 0.35, "isotope": "17O", "quadrupole_coupling_size_MHz": 4.54, "highest_NQR_line_MHz": 1.33}}}, "ground_state": {"method": "r²SCAN", "program": "dft", "energy_above_hull_meV_per_atom": 49, "magnetic_order": "antiferromagnetic"}, "notes_on_the_results": {"notes": ["At Sr, Rh, O1, O2 and O3, a coarser mesh of k-points may change the gradient by up to a quarter, or by 0.04 × 10²¹ V/m² where it is small.", "The remaining notes are on the crystal's structure and ground state.", "The ground state leaves out spin–orbit coupling, which is strong on Rh, and can change or remove the moments, and with them the order and any gap."]}, "run_times": {"this_property": ["r²SCAN single point with electric field gradients, 2 runs (12 atoms, spin-polarised): 72 s (540 k-points) and 2.5 min (972 k-points) on 16 vCPUs (Intel Xeon)."]}}